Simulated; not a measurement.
{"formula": "In3Te", "space_group": "Imma", "property": "dilute substitutional solute", "of": {"solute": "W"}, "method": {"name": "r²SCAN+rVV10 supercell, relaxed in a fixed cell and corrected for its strain", "program": "dft", "known_error": "In pure non-magnetic metals, plain r²SCAN missed 22 measured heats of solution by 0.13 eV on average and up to 0.5, 32 changes of volume by 0.6 Å³ and up to 3.8, with transition metals' the worst, and 18 bindings with a vacancy by 0.07 eV and up to 0.2, and all three heats at saturation were 0.3 to 0.7 eV too high; no compound was checked."}, "notes": ["One atom of W took the place of one of In or Te in a supercell of 48 atoms that repeats every 11.4 Å, and the atoms were relaxed in the fixed cell. Each of three unlike sites was calculated.", "An element's sites are numbered in the order in which the structure lists them.", "The values leave out spin–orbit coupling."], "caution": "The crystal's structure or ground state is in some doubt; see the notes after the results.", "structure": {"cell": {"a": 8.324, "b": 8.37, "c": 6.52}, "sites": [["In", "4e", 0, 0.25, 0.0958], ["In", "8g", 0.25, 0.0135, 0.25], ["Te", "4e", 0, 0.25, 0.6383]], "relaxed_in": "r²SCAN+rVV10", "starting_structure": "a calculated one from the Alexandria database"}, "values": {"heat_of_solution_from_its_element_eV": null, "heat_of_solution_at_saturation_eV": null, "change_of_volume_Å3_per_solute_atom": null}, "ground_state": {"method": "r²SCAN+rVV10", "program": "dft", "energy_above_hull_meV_per_atom": 54, "magnetic_order": "none"}, "notes_on_the_results": {"notes": ["With the W on In2, a check fails. Of the 31 atoms over 5.2 Å away, it moves 4 by more than the 0.5 Å that is allowed. The largest such move is In's 0.71 Å, so the supercell may be too small for it, or the crystal unstable. With the W on In1, a check fails. Of the 29 atoms over 5.2 Å away, it moves 8 by more than the 0.5 Å that is allowed. The largest such move is In's 1.68 Å, so the supercell may be too small for it, or the crystal unstable. So the numbers below are only as calculated, and none counts as a value.", "Its heat of solution on In2 is 2.42 eV, counted from bcc W (space group Im-3m). By these energies the host lies above a mixture of other phases, and so can't grow in equilibrium. The conditions that those would set stand in for its growth, with a chemical potential, counted from the element at 0 K, of 0.00 eV for In. The heat would be 2.63 eV on Te and 2.72 eV on In1. None of the compounds of W that were calculated would form first in that growth, so the heat at saturation is the same. The higher the heat at saturation, the less dissolves. The host lies 54 meV per atom above its competing phases of other formulas, and is taken as level with them for the chemical potentials, which is a convention: setting them by the host and some of those phases could move a heat by many times that much.", "With the W on In2, relaxing moves the nearest atoms: 4 In by 0.50 to 0.97 Å inwards; 2 Te by 0.23 Å outwards. The W ends 1.08 Å off the site, and as nearest neighbours has 2 Te at 2.80 Å and 7 In at 2.85 to 2.98 Å. By the cell's stress and the host's bulk modulus, each atom of W would shrink the crystal by 15.7 Å³, or 55% of a mean atom's volume. For the fixed cell's strain, 0.01 eV has been taken off its energy there. The W has next to no moment.", "On Te the W would change the volume by −17.6 Å³, ends 1.29 Å off the site, and has 9 In at 2.81 to 3.03 Å.", "No site between the atoms was calculated. Each cell was relaxed again after the W had been pushed 0.3 Å off its place, so that no symmetry could hold it. That lowered the cell's energy by 0.80 eV for the lone W on Te and 0.93 eV for the lone W on In1, and the results above are for those forms. A lower form may still have been missed. Zero-point motion and the entropy of vibrations are left out.", "The remaining notes are on the crystal's structure and ground state.", "The crystal's relaxation moved far from the starting structure.", "The crystal's relaxation began in space group Pnma with 16 atoms in the primitive cell, and ended within 0.03 Å of the higher symmetry of space group Imma."]}, "run_times": {"this_property": ["Choice of a supercell: 3 s on 16 vCPUs (AMD EPYC).", "r²SCAN+rVV10 single point (8 atoms, 750 k-points): 32 s on 4 vCPUs (AMD EPYC).", "r²SCAN+rVV10 single point, 17 runs: from 13 s (8 atoms, 750 k-points) to 16 min (48 atoms, 5×5×5 k-mesh, spin-polarised) on 16 vCPUs, summing to 68 min.", "r²SCAN+rVV10 relaxation in a fixed cell, 15 runs (48 atoms, 18 k-points): from 48 s (6 steps) to 19 min (spin-polarised, 23 steps) on 16 vCPUs, summing to 77 min.", "Together these used 39 vCPU-hours.", "Its runs, timed or not, include those on the perfect crystal, but not any shared ones behind its elements' energies and its competing phases."]}}